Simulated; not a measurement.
{"formula": "NbS3", "space_group": "P2_1/c", "property": "effective masses", "method": {"name": "r²SCAN+rVV10 without spin–orbit coupling or phonons, as the bare bands' conductivity masses, averaged over each edge's carriers at 300 K", "program": "The DFT code and BoltzTraP2 26.3.1"}, "notes": ["The layers lie in the ab plane.", "A carrier's mass is the harmonic mean over directions.", "The distance to the next band is the least at one k-point, among the states within 0.1 eV of the edge.", "Coordinates of k are in the reciprocal axes of the conventional cell."], "caution": "Some of these results are doubtful; see the notes after them.", "values": {"electron_mass_mₑ": 0.62, "electron_masses_by_direction_mₑ": {"along b": 0.32, "along a": 0.68, "along c": 4.2}, "electron_mass_within_layers_mₑ": 0.44, "electron_density_of_states_mass_mₑ": 1.2, "effective_density_of_conduction_states_at_300_K_per_cm3": 3.5e+19, "conduction_bottom_at": "near k = (0, 0.45, 0)", "distance_to_the_next_conduction_band_eV": 0.0, "hole_mass_mₑ": 2.2, "hole_masses_by_direction_mₑ": {"at 12° from the normal to the bc plane": 1.4, "at 12° from c": 1.7, "along b": 9.9}, "hole_mass_within_layers_mₑ": 2.5, "hole_density_of_states_mass_mₑ": 5.5, "effective_density_of_valence_states_at_300_K_per_cm3": 3.2e+20, "valence_top_at": "near k = (0.29, 0.06, −0.02)", "distance_to_the_next_valence_band_eV": 0.0}, "structure": {"cell": {"a": 6.755, "b": 4.995, "c": 18.222, "beta": 90.07}, "sites": [["Nb", "4e", 0.0973, 0.1346, 0.1723], ["Nb", "4e", 0.3508, 0.6351, 0.3231], ["S", "4e", 0.1144, 0.6348, 0.2184], ["S", "4e", 0.1328, 0.0729, 0.9184], ["S", "4e", 0.1324, 0.6701, 0.9219], ["S", "4e", 0.3661, 0.135, 0.272], ["S", "4e", 0.3763, 0.1646, 0.5928], ["S", "4e", 0.3772, 0.5673, 0.5937]], "relaxed_in": "r²SCAN+rVV10", "starting_structure": "a calculated one from the Open Quantum Materials Database"}, "ground_state": {"method": "r²SCAN+rVV10", "program": "dft", "energy_above_hull_meV_per_atom": 21, "magnetic_order": "none"}, "notes_on_the_results": {"notes": ["The gap of these bands, 0.47 eV, is well under HSE06's with spin–orbit coupling, 1.10, so their edges may be other states than the real ones, or have other shapes.", "The remaining notes are on the crystal's structure and ground state.", "The crystal lies 21 meV per atom above another structure of this formula, one from the Materials Project in space group P2_1/m.", "In r²SCAN+rVV10, a gap as narrow as this crystal's is often half the real one, or less."], "on_the_method": {"known_error": "These bands' gap is far from HSE06's, which our tests don't cover, and a light band's mass can then be off by a factor of two or more."}}, "run_times": {"this_property": ["r²SCAN+rVV10 single point with band energies, 7 runs (32 atoms, 40 k-points): from 9 s (bands at 2 k-points) to 76 s (bands at 253 k-points) on 16 vCPUs (AMD EPYC), summing to 5.2 min.", "BoltzTraP2, band interpolation and Boltzmann transport (32 atoms, 12 bands, 706 irreducible k-points): 17 s on 4 vCPUs (AMD EPYC).", "Together these used 85 vCPU-minutes."]}}